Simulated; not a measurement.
{"formula": "ZnIn2GeO6", "space_group": "R3", "property": "dielectric response", "method": {"name": "r²SCAN perturbation theory, at 0 K", "program": "dft", "known_error": "In our tests against measurements, in r²SCAN, electronic permittivities of main-group and closed-shell compounds were typically 4% too high (65 crystals), and static ones under 20 were 4% off (85, mostly measured at room temperature)."}, "notes": ["The indices and the reflectance, at normal incidence, hold well below the gap and above the vibrations, and the polarisability is by Clausius and Mossotti's relation. A single permittivity is a mean over directions, and the single index and the reflectance follow from the mean electronic permittivity. The principal indices are listed lowest first, and the birefringence is their spread.", "Tensors have x along a and y in the plane of a and b, and a Born tensor is that of the atom at its site's listed position, with a row for each direction of the field. An element's sites are numbered in the structure's order.", "The listed frequencies are harmonic, at Γ and transverse, with each degenerate set given once. Stability away from Γ wasn't calculated.", "The static permittivity is for a cell that keeps its shape, so it leaves out any part from a piezoelectric strain.", "The remaining notes are on the crystal's structure and ground state.", "The gap of an oxide of Zn, Cd, In or tetravalent Sn in r²SCAN is often half the real one."], "values": {"static_permittivity": 14.8, "electronic_permittivity": 4.3, "ionic_permittivity": 10.5, "refractive_index": 2.07, "principal_refractive_indices": [2.038, 2.091, 2.091], "birefringence": 0.054, "reflectance_below_the_gap": 0.122, "electronic_polarisability_Å3_per_formula_unit": 14.0, "static_permittivity_tensor": [[11.9, 0, 0], [0, 11.9, 0], [0, 0, 20.6]], "electronic_permittivity_tensor": [[4.37, 0, 0], [0, 4.37, 0], [0, 0, 4.15]], "born_charges_e": [{"site": "Zn", "mean": 2.42, "tensor": [[2.44, -0.01, 0], [0.01, 2.44, 0], [0, 0, 2.37]]}, {"site": "In1", "mean": 3.31, "tensor": [[3.49, -0.14, 0], [0.14, 3.49, 0], [0, 0, 2.96]]}, {"site": "In2", "mean": 3.41, "tensor": [[3.34, 0.04, 0], [-0.04, 3.34, 0], [0, 0, 3.54]]}, {"site": "Ge", "mean": 4.04, "tensor": [[4.1, 0.18, 0], [-0.18, 4.1, 0], [0, 0, 3.92]]}, {"site": "O1", "mean": -2.19, "tensor": [[-2.07, 0.17, -0.34], [0.22, -2.33, 0], [-0.4, -0.1, -2.18]]}, {"site": "O2", "mean": -2.2, "tensor": [[-2.13, -0.11, -0.4], [-0.11, -2.39, -0.28], [-0.5, -0.36, -2.09]]}], "infrared_active_frequencies_cm-1": [108, 162, 174, 193, 213, 241, 296, 345, 345, 401, 426, 453, 476, 531, 536, 612, 634, 663], "permittivity_that_each_adds": [1.87, 0.13, 0.11, 0.11, 2.17, 0.85, 0.17, 0.84, 1.33, 0.4, 0.02, 1.93, 0.34, 0.07, 0.1, 0.0, 0.02, 0.01], "other_optical_frequencies_cm-1": [], "highest_polar_longitudinal_frequency_cm-1": 674}, "structure": {"cell": {"a": 5.274, "c": 13.934}, "sites": [["Zn", "3a", 0, 0, 0], ["In", "3a", 0, 0, 0.2237], ["In", "3a", 0, 0, 0.7317], ["Ge", "3a", 0, 0, 0.5191], ["O", "9b", 0.0188, 0.726, 0.6114], ["O", "9b", 0.0468, 0.34, 0.1192]], "relaxed_in": "r²SCAN", "starting_structure": "a calculated one from the Alexandria database"}, "ground_state": {"method": "r²SCAN", "program": "dft", "energy_above_hull_meV_per_atom": 45, "magnetic_order": "none"}, "notes_on_the_results": {"notes": ["Of the 10.5 that the ions add to the mean permittivity, 2.17 comes from the vibration at 213 cm⁻¹ (kinetic energy 51% In and 40% O), 1.93 from that at 453 cm⁻¹ (83% O and 14% Ge) and 1.87 from that at 108 cm⁻¹ (56% Zn and 27% In). The polar vibrations' mean frequency, weighted by what each adds and taken over inverse squares, is 197 cm⁻¹.", "The lowest optical vibration's kinetic energy is 56% Zn and 27% In, and the highest one's 99% O."]}, "run_times": {"this_property": ["r²SCAN DFPT Γ-point phonons, permittivity and Born charges with their ground state (10 atoms, 5×5×5 k-mesh, further k-points of its own for the field's response): 45 s on 16 vCPUs (Intel Xeon)."]}}